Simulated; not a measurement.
{"formula": "ScMo3", "space_group": "Immm", "property": "optical response and colour of a metal", "method": {"name": "r²SCAN", "program": "dft", "known_error": "In our tests on 21 metals, its reflectance near 633 nm missed the measured one by 4 percentage points in the median, but by 19 to 28 in copper, TiN and AuAl₂, and in an earlier test by 38 in VN."}, "notes": ["The spectrum is that of independent particles, without local fields or spin–orbit coupling. The free electrons' damping isn't calculated, but taken as 0.1 eV. The transitions between bands are smeared by 0.1 eV, and their lifetimes, which would smooth peaks and dips, are left out.", "A reflectance is a flat surface's at normal incidence, and the colour is that of its mirror reflection in daylight. They and ε are means over polarisations. The film is free-standing and has that mean ε, and the sunlight is AM1.5G. The sphere is far smaller than the wavelength, and a value for a range is a mean over photon energy. The dip is the lowest clear local minimum from 390 to 750 nm, and its place is only rough.", "The lowest plasmon is taken as the first energy at which ε₁ rises through zero with an ε₂ under 2, or under 5 if that zero is sharp. The strongest peak of energy loss can lie far higher. Over 8 eV ε₁ often grazes zero, so the plasmon can be many eV wide, and another zero could have counted. Its energy hasn't been tested against measurement."], "values": {"unscreened_plasma_energy_of_free_electrons_eV": 5.47, "least_unscreened_plasma_energy_over_polarisations_eV": 4.89, "polarisation_of_plasmon_and_onset": "along a", "lowest_plasmon_eV": 10.91, "interband_onset_eV": null, "reflectance_percent": {"450 nm": 58, "550 nm": 63, "633 nm": 64, "650 nm": 64}, "permittivity_at_633_nm": {"ε1": -4.0, "ε2": 33}, "dip_in_reflectance": {"wavelength_nm": 400, "reflectance_percent": 55}, "interband_ε2": {"0.5 eV": 86, "0.75 eV": 53, "1 eV": 48, "1.25 eV": 41, "1.5 eV": 39, "2 eV": 32, "3 eV": 20, "5 eV": 15}, "plasmonic_quality_−ε1/ε2_at_633_nm": 0.12, "colour_CIELAB": {"L*": 83, "a*": -1, "b*": 4, "C*": 5}, "sunlight_absorbed_by_an_opaque_piece_percent": 34, "daylight_through_a_10_nm_film_percent": 14, "width_of_hyperbolic_range_eV": 0.0, "absorption_of_a_small_sphere_in_water_um2_per_um3": {"400 to 700 nm": 11, "700 to 1350 nm": 3.4}, "mean_interband_ε2_from_800_to_2500_nm": 50}, "structure": {"cell": {"a": 3.181, "b": 4.607, "c": 9.078}, "sites": [["Sc", "2a", 0, 0, 0], ["Mo", "2c", 0.5, 0.5, 0], ["Mo", "4j", 0.5, 0, 0.2644]], "relaxed_in": "r²SCAN", "starting_structure": "a calculated one from the Alexandria database"}, "ground_state": {"method": "r²SCAN", "program": "dft", "energy_above_hull_meV_per_atom": 95, "magnetic_order": "none"}, "notes_on_the_results": {"notes": ["The free electrons' plasma energy is 5.47 eV (6.1 along a, 5.3 along b and 4.9 along c). The plasmon is given for light polarised along a, where the crystal conducts best. With the transitions between bands, the lowest plasmon lies at 10.91 eV, where that polarisation's ε₁ rises through zero and ε₂, with the free electrons' part, is 0.65.", "For light polarised along a, the ε₂ of the transitions between bands is already over 1 at 0.3 eV, the lowest energy that is looked at, so no onset is given. A clear window, in which it stays under 1 just above the plasmon, is looked for only where the plasmon lies under 5 eV.", "At 633 nm, by axis, ε is −5.7 + 33i along a, −6.9 + 29i along b and 0.49 + 37i along c.", "The absorption of a small sphere of it in water has no strong, clear peak between 0.5 and 5 eV, but rises to 34 μm² per μm³ by 5 eV. The sphere's plasmon needs ε₁ near −3.5 and a small ε₂.", "From 1.13 eV to 2.02 eV, ε₁ is negative for one polarisation and positive for another, and that is the widest of several such stretches. But to count as hyperbolic it has to be larger in size than ε₂ in both, and no such range is 0.05 eV wide. Within that stretch it comes nearest at 1.34 eV, where ε is −12 + 42i along a, −8.4 + 44i along b and 8.5 + 40i along c."]}, "run_times": {"this_property": ["r²SCAN single point with independent-particle optics (4 atoms, 960 k-points, 480-point k-mesh for the optics, 69 bands, k·p interpolation between the k-points): 46 s on 4 vCPUs (Intel Xeon)."]}}